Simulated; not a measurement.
{"material": "amorphous SiO₂/largely crystalline HfO₂ with an oxide layer of 75% La and 25% Lu", "family": "dipole layers between amorphous silica and largely crystalline hafnia", "design": {"dopant": "Lu", "codopant": "La", "share": 75}, "added_cations_1e14_per_cm2": {"La": 5.44, "Lu": 1.81}, "method": "Learned potentials made this structure. NEP89 quenched the two films, and PET-MAD relaxed them, and then, with every mass set to 25 u, melted the middle of the stack at 5000 K, held it at 3200 K for 4.5 ps, cooled it to 1400 K in 9 ps and then to 100 K, and relaxed it. r²SCAN at 500 eV (PAW, Γ point, dipole correction) then relaxed it for up to 12 steps, towards 0.12 eV/Å. Atoms tagged 0 stayed where the potentials put them, and those tagged 2 moved as one body. The undoped stacks' and crystalline oxides' values were calculated beforehand in the DFT code, with the same PAW files. A threshold shift is the vacuum step of a blank, which is the same stack with a layer of HfO₂, less this stack's.", "check_against_measurements": "This method missed its check: for six elements, differences between mean shifts were 0.32 V off, where 0.25 was allowed and predicting no change gives 0.44. That supports a large change's direction, and not its size. The other quantities are unchecked. No measured shift was compared for Lu.", "limits": "There is no silicon channel, gate metal or fixed charge, and the layer was put at the interface by hand. The potentials have no explicit long-range electrostatics. PET-MAD's energies favour large dipoles more than r²SCAN's do, so it probably exaggerates differences between layers. The slab's free faces can set its gap. The melt's height is fixed by an assumed volume for each oxide, which the added thickness mostly repeats.", "note": "This is one small glass. Its step scatters from glass to glass by 0.6 to 1.2 V, depending on the layer, so only the mean of many is a prediction. A state's shares are as the DFT code divides it among the atoms, and another division would give other shares.", "zero_of_the_shifts": "The blank only adds HfO₂ to HfO₂, which should shift nothing, yet its vacuum step lies 0.26 ± 0.05 V from that of the stack with no layer, for an unknown cause. So the zero of these shifts is unsure by about that much, and those from the blank were mostly more negative than the measured ones.", "threshold_shift_of_all_cells_V": {"mean": -0.518, "standard_error": 0.065, "cells": 128, "mean_from_the_stack_with_no_layer": -0.254}, "r2SCAN": {"vacuum_step_hafnia_less_silica_eV": 0.752, "slab_gap_eV": 3.167, "highest_filled_state_shares": {"O": 0.95, "Si": 0.0, "Hf": 0.04, "La": 0.0, "Lu": 0.01}, "lowest_empty_state_shares": {"O": 0.65, "Si": 0.32, "Hf": 0.0, "La": 0.03, "Lu": 0.0}, "threshold_shift_V": -2.121, "largest_force_left_eV_per_angstrom": 0.439, "dopants": {"La": {"effective_coordination_number": 5.2, "oxygen_bond_angstrom": 2.41, "share_of_its_oxygens_on_Si": 0.43, "share_of_its_oxygens_on_Hf": 0.57}, "Lu": {"effective_coordination_number": 5.38, "oxygen_bond_angstrom": 2.185, "share_of_its_oxygens_on_Si": 0.27, "share_of_its_oxygens_on_Hf": 0.73}}, "Si_O_Si_bridges": 42, "oxygens_on_one_Si": 11, "O_O_bonds": 0}, "structure_from_the_learned_potentials": {"cell_angstrom": [10.5, 10.5, 29.0], "elements": "O O Si O O O O Si Si O O Si O O O Si O O Si Si Si O O Si O O O Si O O Si Si O O O O O Si Si O O O Si Si O O Si O O Si O O O O O O O O O Si O Si Si O O O O Si Si O O Si Hf O O O Hf Hf O O O Hf O Hf O Hf Hf O O Hf Hf O O O O Hf O O O O Hf Hf O Hf Hf O O O O O O O O O Hf Hf Hf Hf O O O O O Hf O O Hf O O O O Hf O O O Hf Hf O O O Hf O O O O O O La O O La Lu Lu La La O O O O O La La O O", "tags": "10001011101011000110110111110011001110110101000100010101111001010000100011221212111121222222212221121212211211221112122212211111111212221122122111111111111111111111", "positions_angstrom": [[10.108, 2.814, 10.373], [0.514, 7.755, 7.899], [7.578, 5.099, 5.938], [5.448, 2.96, 7.292], [9.554, 0.347, 11.174], [6.96, 9.418, 5.721], [7.857, 6.729, 11.487], [0.237, 3.575, 11.712], [2.732, 0.451, 9.43], [1.35, 4.02, 5.353], [0.832, 2.54, 12.763], [0.034, 3.964, 6.338], [1.296, 1.081, 9.779], [2.185, 7.376, 11.775], [3.249, 5.728, 5.584], [6.077, 6.374, 8.192], [7.47, 6.648, 5.364], [9.833, 6.108, 9.65], [10.199, 1.246, 9.977], [3.808, 7.034, 6.348], [5.963, 2.54, 11.778], [4.416, 2.223, 11.928], [5.039, 7.69, 5.519], [7.631, 7.597, 12.897], [10.253, 7.162, 11.97], [6.306, 9.653, 10.426], [1.099, 7.273, 14.221], [5.157, 4.958, 10.533], [6.71, 7.757, 7.625], [0.316, 5.029, 7.529], [6.482, 0.457, 9.633], [0.928, 7.872, 12.756], [4.504, 6.445, 7.722], [2.979, 3.756, 7.425], [8.24, 6.715, 14.074], [3.384, 10.407, 10.778], [9.493, 4.652, 11.945], [4.164, 3.02, 8.249], [9.324, 6.098, 11.206], [8.342, 9.071, 12.716], [4.05, 3.232, 5.101], [1.975, 6.192, 9.369], [5.555, 2.891, 5.686], [9.542, 10.189, 12.702], [9.461, 0.794, 8.532], [3.743, 1.508, 8.657], [9.966, 0.881, 7.002], [6.53, 1.873, 10.321], [0.534, 10.145, 6.69], [2.902, 4.169, 5.834], [2.411, 9.718, 8.429], [5.993, 6.137, 9.776], [6.595, 4.036, 5.174], [6.102, 4.194, 11.579], [0.008, 2.388, 6.726], [6.012, 7.783, 13.076], [5.629, 0.776, 17.759], [3.916, 5.784, 11.191], [0.572, 9.469, 12.795], [0.559, 6.25, 8.54], [9.084, 4.483, 5.772], [1.976, 7.156, 15.663], [1.488, 8.949, 7.343], [4.511, 3.906, 9.529], [8.576, 0.774, 6.192], [6.12, 1.372, 5.51], [6.996, 5.216, 7.473], [7.029, 0.372, 6.447], [2.299, 5.932, 10.939], [2.605, 8.134, 6.458], [6.599, 0.377, 8.071], [6.583, 7.89, 6.0], [4.768, 8.564, 14.83], [0.513, 3.501, 18.004], [6.591, 5.54, 23.891], [1.672, 0.292, 22.085], [1.798, 2.021, 18.634], [2.783, 9.039, 22.367], [5.853, 3.795, 18.141], [9.449, 3.791, 21.886], [8.259, 5.528, 20.207], [3.992, 0.997, 16.478], [8.305, 2.041, 20.177], [9.716, 3.787, 19.721], [4.149, 2.042, 23.855], [1.927, 9.13, 18.341], [0.197, 0.289, 23.472], [4.202, 0.293, 21.891], [9.398, 2.042, 23.846], [2.786, 2.042, 22.376], [8.033, 5.54, 22.363], [9.396, 5.545, 23.842], [6.592, 9.035, 23.892], [0.326, 2.043, 20.076], [1.34, 2.04, 23.899], [5.448, 0.286, 23.476], [4.2, 3.789, 21.892], [9.454, 4.198, 15.101], [7.594, 2.212, 15.972], [6.918, 3.788, 22.084], [4.415, 7.276, 19.712], [5.446, 7.287, 23.469], [2.147, 1.772, 16.3], [5.447, 3.788, 23.477], [8.035, 2.039, 22.369], [5.729, 7.122, 18.088], [3.187, 3.565, 18.268], [1.669, 3.79, 22.086], [3.53, 7.053, 15.24], [5.523, 9.123, 19.729], [9.447, 7.289, 21.88], [6.919, 0.288, 22.082], [3.09, 5.478, 20.23], [8.42, 0.531, 18.102], [7.096, 2.159, 18.42], [0.194, 3.79, 23.475], [6.966, 5.508, 18.413], [2.783, 5.542, 22.369], [1.339, 5.542, 23.893], [9.451, 0.294, 21.884], [0.244, 5.638, 19.543], [4.197, 7.287, 21.885], [6.592, 2.036, 23.895], [4.52, 0.334, 19.852], [3.072, 2.027, 20.296], [3.025, 9.087, 20.224], [9.66, 0.287, 19.685], [3.742, 9.602, 16.155], [7.262, 5.527, 16.361], [1.385, 5.792, 16.297], [5.578, 5.536, 19.998], [0.194, 7.289, 23.467], [8.381, 9.07, 20.189], [1.666, 7.29, 22.075], [4.149, 9.038, 23.842], [8.033, 9.039, 22.361], [4.504, 3.791, 19.79], [5.668, 2.026, 19.986], [6.917, 7.289, 22.074], [1.341, 9.037, 23.892], [9.531, 7.266, 19.819], [9.398, 9.04, 23.837], [4.147, 5.542, 23.847], [8.412, 3.788, 18.214], [3.853, 9.394, 13.273], [8.555, 7.134, 18.067], [6.935, 2.187, 12.979], [2.91, 1.105, 13.082], [0.338, 8.768, 19.497], [1.286, 8.35, 16.533], [4.538, 8.442, 11.34], [1.964, 5.323, 18.325], [7.03, 0.764, 14.615], [7.266, 4.247, 14.613], [10.122, 2.304, 15.998], [9.236, 0.617, 13.972], [0.607, 0.369, 18.174], [3.137, 0.358, 18.362], [6.522, 9.337, 15.469], [2.935, 7.313, 18.318], [9.5, 6.338, 15.988], [6.965, 9.076, 17.901], [1.484, 4.657, 11.41], [4.789, 1.305, 14.691]]}, "structure_after_r2SCAN": {"cell_angstrom": [10.5, 10.5, 29.0], "elements": "O O Si O O O O Si Si O O Si O O O Si O O Si Si Si O O Si O O O Si O O Si Si O O O O O Si Si O O O Si Si O O Si O O Si O O O O O O O O O Si O Si Si O O O O Si Si O O Si Hf O O O Hf Hf O O O Hf O Hf O Hf Hf O O Hf Hf O O O O Hf O O O O Hf Hf O Hf Hf O O O O O O O O O Hf Hf Hf Hf O O O O O Hf O O Hf O O O O Hf O O O Hf Hf O O O Hf O O O O O O La O O La Lu Lu La La O O O O O La La O O", "tags": "10001011101011000110110111110011001110110101000100010101111001010000100011221212111121222222212221121212211211221112122212211111111212221122122111111111111111111111", "positions_angstrom": [[10.112, 2.872, 10.266], [0.514, 7.755, 7.899], [7.578, 5.099, 5.938], [5.448, 2.96, 7.292], [9.616, 0.388, 11.129], [6.96, 9.418, 5.721], [7.93, 6.859, 11.417], [0.25, 3.608, 11.621], [2.754, 0.447, 9.429], [1.35, 4.02, 5.353], [0.852, 2.522, 12.595], [0.034, 3.964, 6.338], [1.328, 1.117, 9.736], [2.257, 7.417, 11.543], [3.249, 5.728, 5.584], [6.077, 6.374, 8.192], [7.47, 6.648, 5.364], [9.853, 6.12, 9.633], [10.238, 1.293, 9.94], [3.808, 7.034, 6.348], [5.995, 2.502, 11.826], [4.464, 2.254, 12.121], [5.039, 7.69, 5.519], [7.761, 7.689, 12.87], [10.353, 7.188, 11.925], [6.468, 9.553, 10.386], [1.377, 7.28, 14.039], [5.206, 4.92, 10.537], [6.71, 7.757, 7.625], [0.316, 5.029, 7.529], [6.508, 0.403, 9.647], [1.092, 7.905, 12.61], [4.504, 6.445, 7.722], [2.979, 3.756, 7.425], [8.441, 6.711, 13.932], [3.482, 10.398, 10.716], [9.501, 4.681, 11.904], [4.164, 3.02, 8.249], [9.368, 6.156, 11.198], [8.508, 9.158, 12.738], [4.05, 3.232, 5.101], [2.026, 6.148, 9.261], [5.555, 2.891, 5.686], [9.741, 10.225, 12.633], [9.461, 0.794, 8.532], [3.743, 1.508, 8.657], [9.966, 0.881, 7.002], [6.459, 1.816, 10.341], [0.534, 10.145, 6.69], [2.902, 4.169, 5.834], [2.411, 9.718, 8.429], [6.024, 6.104, 9.764], [6.595, 4.036, 5.174], [6.162, 4.157, 11.568], [0.008, 2.388, 6.726], [6.166, 7.956, 13.055], [6.003, 0.783, 17.575], [3.955, 5.745, 11.169], [0.755, 9.504, 12.632], [0.559, 6.25, 8.54], [9.084, 4.483, 5.772], [2.309, 7.204, 15.452], [1.488, 8.949, 7.343], [4.531, 3.889, 9.525], [8.576, 0.774, 6.192], [6.12, 1.372, 5.51], [6.996, 5.216, 7.473], [7.029, 0.372, 6.447], [2.361, 5.92, 10.835], [2.605, 8.134, 6.458], [6.599, 0.377, 8.071], [6.583, 7.89, 6.0], [5.004, 8.86, 14.761], [0.953, 3.506, 17.817], [7.044, 5.569, 23.662], [2.125, 0.321, 21.856], [2.164, 2.079, 18.627], [3.236, 9.068, 22.138], [6.273, 3.817, 17.95], [9.902, 3.82, 21.658], [8.722, 5.543, 19.976], [4.31, 1.025, 16.335], [8.74, 2.065, 19.934], [10.11, 3.854, 19.513], [4.602, 2.071, 23.627], [2.409, 9.173, 18.032], [0.65, 0.318, 23.244], [4.655, 0.322, 21.662], [9.851, 2.071, 23.618], [3.239, 2.071, 22.147], [8.486, 5.568, 22.135], [9.849, 5.574, 23.614], [7.046, 9.064, 23.663], [0.734, 2.089, 19.987], [1.793, 2.069, 23.67], [5.901, 0.316, 23.247], [4.653, 3.818, 21.663], [9.815, 4.14, 14.959], [7.863, 2.194, 15.84], [7.372, 3.817, 21.856], [4.827, 7.283, 19.482], [5.9, 7.316, 23.241], [2.611, 1.651, 15.424], [5.9, 3.817, 23.248], [8.488, 2.068, 22.14], [6.123, 7.119, 17.887], [3.626, 3.454, 17.964], [2.123, 3.819, 21.857], [3.865, 7.226, 15.064], [5.933, 9.139, 19.534], [9.9, 7.318, 21.651], [7.372, 0.318, 21.853], [3.519, 5.448, 19.956], [8.854, 0.569, 17.85], [7.489, 2.173, 18.203], [0.648, 3.819, 23.246], [7.385, 5.53, 18.222], [3.236, 5.571, 22.141], [1.792, 5.572, 23.664], [9.904, 0.323, 21.656], [0.676, 5.694, 19.233], [4.65, 7.316, 21.657], [7.045, 2.065, 23.667], [4.949, 0.356, 19.624], [3.541, 2.092, 20.121], [3.443, 9.152, 19.947], [10.067, 0.316, 19.451], [3.964, 9.575, 16.318], [7.66, 5.484, 16.189], [1.779, 5.813, 16.069], [6.01, 5.549, 19.806], [0.647, 7.318, 23.238], [8.832, 9.116, 19.95], [2.119, 7.319, 21.846], [4.602, 9.067, 23.613], [8.486, 9.068, 22.133], [4.937, 3.802, 19.564], [6.101, 2.041, 19.791], [7.37, 7.318, 21.845], [1.794, 9.066, 23.663], [10.004, 7.324, 19.585], [9.852, 9.07, 23.608], [4.601, 5.572, 23.618], [8.848, 3.785, 17.979], [3.763, 9.318, 13.198], [8.965, 7.151, 17.862], [7.073, 2.123, 12.935], [2.84, 1.056, 13.167], [0.752, 8.845, 19.156], [1.562, 8.369, 16.315], [4.628, 8.442, 11.368], [2.415, 5.294, 18.062], [7.399, 0.648, 14.531], [7.638, 4.224, 14.431], [10.387, 2.224, 15.957], [9.569, 0.644, 13.928], [1.012, 0.537, 17.895], [3.482, 0.522, 18.178], [6.899, 9.237, 15.407], [3.304, 7.324, 18.104], [9.855, 6.325, 15.796], [7.392, 9.067, 17.735], [1.483, 4.693, 11.312], [5.173, 0.623, 14.576]]}, "run_times": ["melt and quench of 2 cells with the learned potential PET-MAD, 64 runs (164 atoms): 2,238 to 6,788 s each on 4 vCPUs (AMD EPYC, Intel Xeon).", "r²SCAN relaxation, 128 runs (164 atoms): 142 to 1,430 s each on 16 vCPUs (AMD EPYC, Intel Xeon).", "HSE06 single point, 4 runs (164 atoms): 454 to 847 s each on 16 vCPUs (AMD EPYC, Intel Xeon)."]}